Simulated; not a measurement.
{"formula": "Ag2In2TeSe3", "space_group": "C2", "property": "point defect", "of": {"defect": "Sn on In's site"}, "method": {"name": "DD-RSH-CAM supercell at one k-point, with the atoms held where r²SCAN+rVV10 left them after a search in PBEsol, and corrected for its size", "program": "VASP 6.6.1, with our DFT code for the band gap and the permittivities, and pydefect 0.10.1 for the correction", "known_error": "Seventeen donors' levels were 0.19 eV from measured ones on average, but the six deeper than 0.1 eV were 0.4 off and the worst 1.7."}, "notes": ["Those differ slightly, which adds to the error of any difference between the runs, and can by itself fail a check.", "Charges from +1 to −1 were calculated, in a supercell of 48 atoms whose images lie 11.5 Å apart. There, at one mean-value k-point, away from Γ, VASP relaxed eleven defect structures with PBEsol, and then, with r²SCAN+rVV10, the best at each charge that the defect held. A relaxation stops, often at its first step in the second functional, once it is predicted to gain under 4 meV more in the first or 8 meV in the second, and that gain is counted. One that runs out of steps may have up to 50 meV left. The size correction (after Kumagai and Oba) uses a static permittivity of 10.2 to 10.9 by axis, from our DFT code's perturbation theory with r²SCAN. That functional gives this crystal a direct gap of only 0.44 eV, so the permittivity is a rough one, from a coarse k-mesh that avoids the points of high symmetry.", "Only the nearest neighbours are listed, so longer bonds may be left out.", "A shallow level's depth isn't the hybrid's own, since the model takes its mass and permittivity from the study in r²SCAN.", "The remaining notes are on the crystal's structure and ground state.", "r²SCAN+rVV10 puts Cu's and Ag's filled d levels too high, so such a compound's gap is typically 0.6 to 1.1 eV too narrow, and can close."], "structure": {"cell": {"a": 13.485, "b": 6.165, "c": 6.248, "beta": 116.81}, "sites": [["Ag", "4c", 0.1331, 0, 0.8679], ["In", "4c", 0.1272, 0.5196, 0.3848], ["Te", "2a", 0, 0.2526, 0], ["Se", "2b", 0, 0.7603, 0.5], ["Se", "4c", 0.2507, 0.2659, 0.7412]], "relaxed_in": "r²SCAN+rVV10", "starting_structure": "a calculated one from the Open Quantum Materials Database"}, "values": {"host_band_gap_eV": 1.26, "stable_charges": [1, 0], "transition_levels": [{"charges": "+1/0", "above_valence_band_eV": 1.25, "below_conduction_band_eV": 0.01, "kind": "shallow donor"}]}, "ground_state": {"method": "r²SCAN+rVV10", "program": "our DFT code", "energy_above_hull_meV_per_atom": 8, "magnetic_order": "none"}, "notes_on_the_results": {"notes": ["VASP then ran DD-RSH-CAM on three of the defect's structures and on the perfect cell, with the atoms held. Those are the states that were stable in r²SCAN or might become so, and the hybrid hasn't tested any other charge. The valence-band top is the perfect cell's highest level, moved by r²SCAN's step from its k-point to the true top, and the gap of 1.3 eV is DD-RSH-CAM's by our DFT code. These values leave out spin–orbit coupling, which narrows the ground state's gap by 0.08 eV. DD-RSH-CAM's share of exact exchange falls from 100% at short range to 11% at long range, which is the inverse of the crystal's electronic permittivity, and is half way between at 0.4 Å.", "As the Fermi level rises through the gap, the defect's charge goes from +1 to 0. (+1/0) is shallow: no deeper state of its electron was found, and a hydrogen-like model with a calculated band mass of 0.09 free-electron masses binds it by roughly 0.011 eV. No negative state was found to be stable in the gap (though the crossing (+1/−1) lies only 0.07 eV inside the conduction band).", "Counting from the valence-band top, the study from r²SCAN+rVV10's energies, in HSE06's gap of 0.9 eV, has (+1/0) shallow, about 0.011 eV from the conduction-band bottom by a hydrogen-like model.", "At a charge of +1, it has 3 Se at 2.58 Å and 1 Te at 2.77 Å, where In had 3 Se at 2.61 Å and 1 Te at 2.78 Å."]}, "run_times": {"this_property": ["Our DFT code, r²SCAN DFPT permittivity and Born charges with their ground state (8 atoms, 180 k-points, further k-points of its own for the field's response): 4.2 min on 16 vCPUs (AMD EPYC).", "Our DFT code, RPA@r²SCAN dielectric matrix at one q-point with its ground state (8 atoms, 4 k-points, 967 empty bands, 150 eV screening cutoff): 25 s on 16 vCPUs (AMD EPYC).", "Our DFT code, DD-RSH-CAM single point (8 atoms, 75 k-points): 3.1 min on 16 vCPUs (AMD EPYC).", "Our DFT code, DD-RSH-CAM's screened stand-in single point with band energies (8 atoms, 75 k-points, bands at 1 k-point): 2.9 min on 16 vCPUs (AMD EPYC).", "Our DFT code, r²SCAN single point, 2 runs (8 atoms): 10 s (36 k-points) and 22 s (180 k-points) on 4 vCPUs (AMD EPYC).", "Our DFT code, r²SCAN single point with band energies (8 atoms, 96 k-points, bands at 180 k-points): 14 s on 16 vCPUs (AMD EPYC).", "Our DFT code, r²SCAN single point with band energies, 3 runs (8 atoms, 96 k-points): from 13 s (bands at 6 k-points) to 16 s (bands at 15 k-points) on 4 vCPUs (AMD EPYC), summing to 43 s.", "Our DFT code, HSE06 single point with band energies (8 atoms, 75 k-points, bands at 1 k-point): 2.5 min on 16 vCPUs (AMD EPYC).", "Our DFT code, HSE06 single point (8 atoms, 75 k-points): 1.9 min on 16 vCPUs (AMD EPYC).", "Our DFT code, r²SCAN single point with band energies (8 atoms, 75 k-points, bands at 4 k-points): 13 s on 4 vCPUs (AMD EPYC).", "Our DFT code, r²SCAN DFPT permittivity and Born charges with their ground state (8 atoms, 32 k-points): 1.9 min on 16 vCPUs (AMD EPYC).", "Our DFT code, r²SCAN DFPT Γ-point phonons with their ground state (8 atoms, 32 k-points): 12 min on 16 vCPUs (AMD EPYC).", "pydefect, finite-size charge corrections, 17 runs: 2 to 3 s each on 4 vCPUs, summing to 39 s.", "Its runs, timed or not, include those on the perfect crystal, and the semilocal search for the defect's structures."]}}